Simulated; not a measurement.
{"material": "amorphous Co₇₉B₁₆Si₅", "nominal_atomic_percent": {"B": 16.0, "Co": 79.0, "Si": 5.0}, "how_its_cells_were_made": "The learned potential PET-OMat-S 1.0 cooled 4 melts of about 100 atoms (starting temperature 2300 to 2800 K) at 63 to 77 K/ps, with its pressure corrected to DFT's, to 45% of their starting temperature, and then to 300 K in a few ps. VASP, in r²SCAN at one k-point, with collinear spin from a ferromagnetic start, then relaxed each glass's atoms and volume at 0 K. So fast a quench leaves more disorder than a real glass has, and the composition may really crystallise or unmix.", "cell": "Number 3 of 4. One cell's values scatter about the glass's.", "atoms_in_the_cell": {"B": 16, "Co": 78, "Si": 5}, "structure": {"method": "A learned potential's quench, relaxed in r²SCAN by VASP.", "cubic_cell_side_angstrom": 9.969, "positions_angstrom": {"B": [[4.58, 7.18, 0.62], [4.48, 4.59, 3.7], [5.7, 5.81, 3.21], [7.76, 7.59, 0.52], [4.35, 1.99, 5.77], [0.36, 5.77, 5.3], [2.94, 6.67, 0.85], [8.39, 7.63, 3.8], [8.82, 4.84, 2.36], [9.95, 0.08, 1.0], [7.21, 3.33, 4.53], [5.49, 8.6, 4.45], [4.24, 7.07, 7.56], [3.48, 0.34, 5.96], [1.91, 3.11, 4.7], [2.78, 2.08, 8.55]], "Co": [[7.84, 4.07, 0.54], [2.96, 3.48, 2.98], [0.91, 2.02, 2.44], [6.28, 6.04, 0.64], [6.86, 6.62, 6.76], [9.18, 0.43, 6.5], [7.92, 9.71, 0.35], [5.43, 0.48, 5.1], [0.36, 6.18, 7.54], [4.41, 3.22, 8.18], [3.97, 1.01, 9.86], [5.41, 8.64, 6.69], [7.46, 9.04, 5.5], [8.37, 5.05, 4.38], [4.27, 6.77, 5.21], [9.66, 4.07, 8.69], [3.72, 3.95, 5.57], [1.47, 7.59, 5.07], [1.97, 7.58, 8.78], [3.88, 5.77, 9.23], [3.01, 1.4, 4.18], [6.55, 4.15, 2.58], [8.92, 1.93, 0.61], [7.6, 6.45, 2.42], [8.55, 2.91, 2.95], [2.93, 3.48, 0.39], [0.28, 3.82, 1.11], [5.07, 7.58, 2.74], [5.91, 7.29, 8.74], [3.45, 8.76, 1.48], [4.96, 0.25, 2.69], [4.55, 0.95, 7.51], [8.51, 5.07, 6.7], [2.9, 1.15, 1.87], [6.67, 7.04, 4.52], [1.74, 9.56, 0.2], [9.01, 7.25, 5.68], [0.49, 4.09, 3.6], [6.33, 1.93, 9.61], [4.84, 2.53, 1.71], [6.95, 0.82, 7.03], [5.04, 5.26, 7.15], [9.0, 0.63, 2.68], [3.99, 8.68, 9.01], [6.05, 2.88, 6.39], [2.59, 5.94, 6.84], [8.13, 6.18, 8.83], [2.18, 0.2, 7.99], [1.45, 5.51, 9.68], [2.5, 2.13, 6.49], [0.52, 2.1, 7.57], [1.49, 0.02, 5.54], [5.92, 8.66, 0.88], [7.61, 1.36, 4.57], [5.29, 2.61, 4.02], [5.98, 4.84, 5.01], [9.72, 0.27, 8.82], [2.24, 5.36, 4.49], [9.11, 8.32, 1.95], [0.5, 8.53, 7.17], [2.74, 7.13, 3.09], [8.52, 2.85, 6.21], [1.8, 5.28, 2.01], [7.99, 8.55, 7.86], [9.37, 6.05, 0.85], [7.06, 9.17, 3.11], [1.23, 7.54, 1.32], [3.5, 8.98, 4.3], [0.8, 4.02, 6.13], [6.89, 4.2, 8.28], [1.25, 1.86, 9.89], [4.24, 5.28, 1.81], [2.13, 4.03, 8.08], [1.39, 9.47, 2.84], [3.0, 8.4, 6.67], [9.68, 7.98, 9.47], [0.26, 1.84, 4.74], [0.11, 6.53, 3.34]], "Si": [[9.61, 9.23, 4.42], [5.33, 4.03, 0.12], [6.07, 9.7, 8.81], [8.22, 2.16, 8.4], [6.9, 1.48, 1.94]]}}, "density": {"method": "The volume that VASP's r²SCAN gave after the learned potential's quench.", "known_error": "Against 31 measured amorphous metals it was 3% high on average, and its root-mean-square error in a change was 9%.", "g_per_cm3": 8.23}}